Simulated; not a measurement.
{"material": "amorphous SiO₂/largely crystalline HfO₂ with an oxide layer of 75% Ca and 25% W", "family": "dipole layers between amorphous silica and largely crystalline hafnia", "design": {"dopant": "W", "codopant": "Ca", "share": 75}, "added_cations_1e14_per_cm2": {"Ca": 5.44, "W": 1.81}, "method": "Learned potentials made this structure. NEP89 quenched the two films, and PET-MAD relaxed them, and then, with every mass set to 25 u, melted the middle of the stack at 5000 K, held it at 3200 K for 4.5 ps, cooled it to 1400 K in 9 ps and then to 100 K, and relaxed it. r²SCAN at 500 eV (PAW, Γ point, dipole correction) then relaxed it for up to 12 steps, towards 0.12 eV/Å. Atoms tagged 0 stayed where the potentials put them, and those tagged 2 moved as one body. The undoped stacks' and crystalline oxides' values were calculated beforehand in the DFT code, with the same PAW files. A threshold shift is the vacuum step of a blank, which is the same stack with a layer of HfO₂, less this stack's.", "check_against_measurements": "This method missed its check: for six elements, differences between mean shifts were 0.32 V off, where 0.25 was allowed and predicting no change gives 0.44. That supports a large change's direction, and not its size. The other quantities are unchecked. No measured shift was compared for Ca. No measured shift was compared for W.", "limits": "There is no silicon channel, gate metal or fixed charge, and the layer was put at the interface by hand. The potentials have no explicit long-range electrostatics. PET-MAD's energies favour large dipoles more than r²SCAN's do, so it probably exaggerates differences between layers. The slab's free faces can set its gap. The melt's height is fixed by an assumed volume for each oxide, which the added thickness mostly repeats.", "note": "This is one small glass. Its step scatters from glass to glass by 0.6 to 1.2 V, depending on the layer, so only the mean of many is a prediction. A state's shares are as the DFT code divides it among the atoms, and another division would give other shares.", "zero_of_the_shifts": "The blank only adds HfO₂ to HfO₂, which should shift nothing, yet its vacuum step lies 0.26 ± 0.05 V from that of the stack with no layer, for an unknown cause. So the zero of these shifts is unsure by about that much, and those from the blank were mostly more negative than the measured ones.", "threshold_shift_of_all_cells_V": {"mean": -0.67, "standard_error": 0.084, "cells": 128, "mean_from_the_stack_with_no_layer": -0.406}, "r2SCAN": {"vacuum_step_hafnia_less_silica_eV": -0.051, "slab_gap_eV": 3.352, "highest_filled_state_shares": {"Si": 0.0, "O": 0.95, "Hf": 0.04, "Ca": 0.0, "W": 0.0}, "lowest_empty_state_shares": {"Si": 0.0, "O": 0.41, "Hf": 0.02, "Ca": 0.02, "W": 0.55}, "threshold_shift_V": -1.342, "largest_force_left_eV_per_angstrom": 0.096, "dopants": {"Ca": {"effective_coordination_number": 4.65, "oxygen_bond_angstrom": 2.313, "share_of_its_oxygens_on_Si": 0.4, "share_of_its_oxygens_on_Hf": 0.52}, "W": {"effective_coordination_number": 4.0, "oxygen_bond_angstrom": 1.79, "share_of_its_oxygens_on_Si": 0.0, "share_of_its_oxygens_on_Hf": 0.5}}, "Si_O_Si_bridges": 44, "oxygens_on_one_Si": 8, "O_O_bonds": 0}, "structure_from_the_learned_potentials": {"cell_angstrom": [10.5, 10.5, 29.0], "elements": "Si O O O O O O O O O Si Si O Si O O O O O Si O O Si Si Si O O Si O O O O O Si Si Si Si O O O Si O Si O O Si O Si O O O O O O O Si Si O O Si O Si Si O O Si O O O O O Si Hf Hf O Hf Hf O O O Hf O Hf O O O O O O O O O O O Hf Hf O O O O O O O O O O O Hf O O O Hf O Hf Hf O Hf O O Hf O Hf Hf O O Hf O O Hf O O Hf Hf O Hf O O O Hf O Hf O O Hf O Ca O O O O Ca Ca W O O Ca O O O O Ca O W Ca", "tags": "01001000000011111010000110011010001111010101011010101011001001100001111011121212221222222221112211222112122112121211121212221112211121211112122111111111111111111111", "positions_angstrom": [[1.001, 0.464, 6.192], [0.876, 9.296, 9.922], [0.733, 9.462, 5.566], [10.414, 1.648, 5.851], [4.632, 0.187, 12.971], [9.079, 9.995, 8.53], [3.467, 5.588, 7.404], [7.79, 6.24, 5.204], [2.524, 7.428, 5.579], [0.857, 7.606, 7.517], [3.625, 1.691, 6.656], [9.263, 5.832, 5.787], [10.006, 2.464, 12.07], [4.316, 9.606, 11.837], [3.192, 0.293, 16.351], [7.66, 3.85, 12.108], [7.092, 6.467, 11.601], [1.061, 4.887, 7.754], [0.424, 7.838, 11.986], [0.24, 6.236, 8.147], [2.949, 3.075, 7.143], [9.174, 3.035, 7.884], [0.988, 7.881, 5.915], [8.044, 5.203, 11.267], [3.409, 3.02, 10.678], [4.939, 6.402, 5.256], [7.831, 2.153, 5.826], [0.645, 1.492, 11.375], [0.271, 6.38, 9.752], [4.55, 7.909, 7.336], [4.622, 2.047, 10.043], [6.599, 3.22, 7.884], [0.977, 0.293, 7.798], [2.572, 4.368, 8.017], [8.344, 2.363, 11.711], [0.074, 10.388, 9.035], [0.4, 6.289, 11.39], [7.408, 8.921, 10.376], [10.41, 6.859, 5.194], [5.29, 8.254, 12.008], [3.802, 6.824, 6.371], [8.013, 2.31, 10.094], [9.294, 2.764, 6.26], [7.969, 4.817, 9.672], [5.089, 1.95, 5.988], [6.397, 7.755, 10.914], [2.877, 4.06, 9.554], [7.906, 3.385, 8.861], [2.117, 2.139, 11.221], [3.947, 0.714, 7.889], [0.41, 0.354, 16.375], [9.305, 6.053, 7.411], [10.487, 1.215, 9.942], [6.349, 5.993, 7.366], [1.582, 5.458, 12.031], [1.813, 1.212, 16.282], [7.565, 9.588, 8.86], [6.233, 4.165, 5.429], [2.806, 8.943, 11.836], [6.339, 5.727, 5.759], [6.504, 0.295, 8.634], [4.95, 0.666, 9.177], [1.224, 9.152, 11.507], [2.498, 0.951, 5.744], [7.126, 8.416, 7.841], [6.422, 2.822, 6.297], [9.533, 4.225, 5.535], [9.497, 5.591, 11.835], [5.59, 7.165, 9.638], [1.84, 2.315, 15.157], [4.58, 10.03, 10.271], [5.906, 7.376, 8.071], [1.788, 2.935, 19.651], [8.834, 2.803, 19.705], [7.072, 9.399, 20.054], [8.815, 7.027, 23.377], [5.314, 8.012, 19.64], [1.812, 8.281, 21.792], [9.126, 2.739, 15.167], [1.815, 0.307, 21.987], [3.564, 9.693, 22.276], [5.314, 8.281, 21.794], [7.036, 5.478, 18.491], [0.067, 5.877, 23.8], [3.564, 3.07, 23.748], [8.814, 5.555, 21.991], [0.064, 8.317, 23.749], [5.313, 3.031, 21.791], [7.06, 3.069, 23.747], [7.064, 8.32, 23.752], [3.566, 0.63, 23.801], [6.936, 4.837, 16.231], [3.636, 4.191, 20.129], [7.239, 0.512, 16.248], [3.564, 4.442, 22.276], [0.064, 9.692, 22.279], [5.306, 5.051, 13.95], [3.794, 5.004, 16.23], [0.065, 3.069, 23.745], [7.063, 0.63, 23.806], [1.815, 3.032, 21.791], [5.308, 9.39, 18.094], [2.138, 6.918, 17.438], [3.565, 5.88, 23.803], [3.662, 9.424, 20.139], [8.813, 8.282, 21.794], [5.316, 0.306, 21.987], [7.854, 2.554, 16.458], [0.336, 8.186, 15.466], [5.313, 5.556, 21.988], [3.457, 6.9, 19.752], [7.064, 9.692, 22.281], [7.554, 1.292, 12.53], [1.816, 7.027, 23.374], [5.31, 2.739, 19.678], [10.487, 4.118, 20.104], [7.033, 0.152, 18.42], [8.813, 0.305, 21.992], [0.095, 1.646, 19.852], [5.315, 1.777, 23.375], [5.36, 6.6, 18.106], [8.814, 1.778, 23.376], [5.314, 7.027, 23.377], [7.063, 5.88, 23.801], [3.517, 1.671, 19.852], [3.614, 0.18, 18.465], [5.347, 1.369, 18.084], [0.065, 0.63, 23.802], [1.815, 1.779, 23.374], [7.068, 4.178, 20.135], [0.151, 6.965, 19.602], [1.78, 8.064, 19.709], [7.063, 4.443, 22.276], [8.8, 1.458, 18.016], [0.065, 4.443, 22.275], [8.494, 3.906, 17.99], [7.049, 6.892, 20.0], [8.577, 6.661, 18.013], [0.072, 0.186, 18.486], [1.817, 5.557, 21.984], [8.834, 7.964, 19.587], [3.56, 8.32, 23.746], [8.813, 3.031, 21.792], [3.63, 5.374, 18.382], [0.635, 5.424, 15.55], [5.611, 2.37, 12.747], [0.753, 0.072, 12.192], [1.808, 9.542, 18.364], [10.487, 9.434, 20.156], [7.084, 1.623, 19.881], [10.428, 5.333, 18.041], [0.404, 3.609, 14.137], [5.33, 4.392, 15.563], [1.824, 1.612, 17.941], [2.81, 7.077, 14.454], [3.654, 6.0, 12.555], [1.928, 4.296, 18.218], [8.884, 9.422, 18.055], [4.089, 3.79, 11.882], [5.31, 4.043, 18.115], [5.122, 0.29, 15.329], [5.663, 2.608, 15.242], [1.557, 6.94, 15.694], [9.182, 9.78, 15.69]]}, "structure_after_r2SCAN": {"cell_angstrom": [10.5, 10.5, 29.0], "elements": "Si O O O O O O O O O Si Si O Si O O O O O Si O O Si Si Si O O Si O O O O O Si Si Si Si O O O Si O Si O O Si O Si O O O O O O O Si Si O O Si O Si Si O O Si O O O O O Si Hf Hf O Hf Hf O O O Hf O Hf O O O O O O O O O O O Hf Hf O O O O O O O O O O O Hf O O O Hf O Hf Hf O Hf O O Hf O Hf Hf O O Hf O O Hf O O Hf Hf O Hf O O O Hf O Hf O O Hf O Ca O O O O Ca Ca W O O Ca O O O O Ca O W Ca", "tags": "01001000000011111010000110011010001111010101011010101011001001100001111011121212221222222221112211222112122112121211121212221112211121211112122111111111111111111111", "positions_angstrom": [[1.001, 0.464, 6.192], [0.856, 9.286, 9.904], [0.733, 9.462, 5.566], [10.414, 1.648, 5.851], [4.652, 0.228, 12.837], [9.079, 9.995, 8.53], [3.467, 5.588, 7.404], [7.79, 6.24, 5.204], [2.524, 7.428, 5.579], [0.857, 7.606, 7.517], [3.625, 1.691, 6.656], [9.263, 5.832, 5.787], [10.021, 2.504, 11.992], [4.309, 9.604, 11.772], [3.175, 0.54, 15.895], [7.648, 3.847, 12.074], [7.13, 6.49, 11.58], [1.061, 4.887, 7.754], [0.411, 7.844, 11.967], [0.24, 6.236, 8.147], [2.949, 3.075, 7.143], [9.174, 3.035, 7.884], [0.988, 7.881, 5.915], [8.045, 5.201, 11.257], [3.406, 3.002, 10.657], [4.939, 6.402, 5.256], [7.831, 2.153, 5.826], [0.648, 1.495, 11.359], [0.241, 6.402, 9.74], [4.55, 7.909, 7.336], [4.626, 2.028, 10.033], [6.599, 3.22, 7.884], [0.977, 0.293, 7.798], [2.572, 4.368, 8.017], [8.366, 2.371, 11.696], [0.069, 10.389, 9.031], [0.381, 6.307, 11.367], [7.41, 8.925, 10.371], [10.41, 6.859, 5.194], [5.277, 8.252, 11.972], [3.802, 6.824, 6.371], [8.0, 2.309, 10.082], [9.294, 2.764, 6.26], [7.98, 4.823, 9.658], [5.089, 1.95, 5.988], [6.402, 7.758, 10.904], [2.87, 4.054, 9.545], [7.906, 3.385, 8.861], [2.127, 2.11, 11.175], [3.947, 0.714, 7.889], [0.403, 0.644, 15.891], [9.305, 6.053, 7.411], [10.488, 1.214, 9.925], [6.349, 5.993, 7.366], [1.562, 5.455, 11.978], [1.818, 1.475, 15.809], [7.565, 9.588, 8.86], [6.233, 4.165, 5.429], [2.795, 8.971, 11.75], [6.339, 5.727, 5.759], [6.504, 0.295, 8.634], [4.954, 0.654, 9.164], [1.21, 9.162, 11.488], [2.498, 0.951, 5.744], [7.126, 8.416, 7.841], [6.422, 2.822, 6.297], [9.533, 4.225, 5.535], [9.502, 5.576, 11.834], [5.596, 7.149, 9.633], [1.867, 2.582, 14.69], [4.578, 9.978, 10.198], [5.906, 7.376, 8.071], [1.794, 3.189, 19.169], [8.864, 3.058, 19.233], [7.074, 9.651, 19.559], [8.828, 7.266, 22.882], [5.332, 8.277, 19.141], [1.824, 8.52, 21.298], [9.146, 3.076, 14.729], [1.828, 0.546, 21.492], [3.577, 9.932, 21.781], [5.327, 8.52, 21.3], [7.07, 5.755, 18.018], [0.08, 6.116, 23.305], [3.577, 3.31, 23.252], [8.827, 5.794, 21.496], [0.077, 8.556, 23.254], [5.325, 3.27, 21.296], [7.073, 3.308, 23.252], [7.076, 8.559, 23.257], [3.578, 0.869, 23.306], [6.981, 5.156, 15.816], [3.688, 4.443, 19.626], [7.323, 0.76, 15.815], [3.577, 4.681, 21.781], [0.077, 9.931, 21.784], [5.373, 5.248, 13.661], [3.754, 5.278, 15.797], [0.078, 3.308, 23.25], [7.076, 0.869, 23.311], [1.828, 3.271, 21.296], [5.321, 9.653, 17.548], [2.17, 7.238, 17.058], [3.578, 6.119, 23.308], [3.693, 9.679, 19.636], [8.826, 8.521, 21.3], [5.329, 0.545, 21.492], [7.887, 2.833, 16.013], [0.424, 8.517, 15.045], [5.326, 5.795, 21.493], [3.487, 7.159, 19.307], [7.077, 9.931, 21.786], [7.607, 1.268, 12.501], [1.829, 7.266, 22.88], [5.33, 2.999, 19.18], [10.494, 4.374, 19.613], [7.075, 0.42, 17.958], [8.826, 0.544, 21.497], [0.125, 1.895, 19.386], [5.328, 2.016, 22.88], [5.373, 6.856, 17.628], [8.827, 2.017, 22.881], [5.326, 7.266, 22.882], [7.075, 6.12, 23.306], [3.526, 1.936, 19.373], [3.606, 0.448, 18.006], [5.358, 1.617, 17.605], [0.078, 0.869, 23.306], [1.828, 2.018, 22.879], [7.052, 4.428, 19.634], [0.166, 7.22, 19.122], [1.795, 8.314, 19.215], [7.076, 4.682, 21.781], [8.836, 1.729, 17.568], [0.078, 4.682, 21.78], [8.522, 4.177, 17.532], [7.065, 7.156, 19.517], [8.601, 6.93, 17.536], [0.08, 0.449, 18.006], [1.83, 5.796, 21.489], [8.858, 8.229, 19.106], [3.573, 8.56, 23.251], [8.826, 3.27, 21.297], [3.628, 5.646, 17.931], [0.667, 5.758, 15.17], [5.623, 2.372, 12.633], [0.72, 0.072, 12.173], [1.818, 9.819, 17.893], [10.492, 9.683, 19.66], [7.1, 1.882, 19.4], [10.432, 5.588, 17.577], [0.47, 3.964, 13.765], [5.348, 4.614, 15.29], [1.824, 1.89, 17.457], [2.896, 7.363, 14.103], [3.677, 6.039, 12.394], [1.935, 4.576, 17.763], [8.903, 9.684, 17.572], [4.088, 3.798, 11.833], [5.32, 4.29, 17.557], [5.209, 0.353, 15.164], [5.717, 2.828, 14.965], [1.611, 7.257, 15.311], [9.189, 10.057, 15.174]]}, "run_times": ["melt and quench of 2 cells with the learned potential PET-MAD, 64 runs (164 atoms): 2,000 to 4,723 s each on 4 vCPUs (AMD EPYC, Intel Xeon).", "r²SCAN relaxation, 128 runs (164 atoms): 108 to 701 s each on 16 vCPUs (AMD EPYC, Intel Xeon).", "HSE06 single point, 4 runs (164 atoms): 412 to 460 s each on 16 vCPUs (AMD EPYC)."]}